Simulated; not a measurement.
{"what": "The passage of one Au atom through monolayer 1H-MoS₂ with Re in place of one Mo.", "series": ["Metals through monolayer 1H-MoS₂ with Re in place of one Mo (the metal changes)", "Au through openings in monolayer 1H-MoS₂ (the opening changes)"], "method": "Plane-wave PAW DFT in our DFT code, with a smooth cutoff about 450 eV, Gaussian smearing of 0.01 eV, a dipole correction and a search for lower electronic states at each minimum and top. Structures, and every value that names no other method, are from r²SCAN+rVV10 on Γ alone, at its own lattice constant. The values of HSE06+rVV10, rev-vdW-DF2, RPBE are single points at those structures, and not their own minima or saddles. HSE06's rVV10 has our DFT code's own fitted damping. RPBE has no dispersion. Each value under energies includes the change that r²SCAN+rVV10 gave on a Γ-centred 3×3 k-mesh. The periodic cell is neutral, with one guest, and the sheet free-standing, with no substrate, metal film or field. Energies are static, with no zero-point or thermal terms, and with collinear spin and no spin–orbit coupling.", "search": "The learned potential PET-MAD-S 1.6 proposed the structures: it dropped the atom on up to ten spots of each face (or of one, where they're alike) and put it at 16 random places in the sheet, all within 2.4 Å of the defect's middle, and relaxed 9 ways through, of which 2 had their minima relaxed in DFT. The minima and tops given here were then relaxed in r²SCAN+rVV10, with every atom free and the cell fixed, the tops by a climbing elastic band. The atom was also dropped into the widest channel in r²SCAN+rVV10 itself. The path is the lowest over all those hops, which may be joined through copies by symmetry. Hops that looked far lower than the highest weren't climbed. No path was tried on which the atom stays behind in place of one of the sheet's, so a lower route may exist.", "lab_check": "The barriers are unchecked, as we found no measured one for a metal's passage through a known opening. Against related measurements, mostly on supported sheets or bulk crystals, r²SCAN+rVV10 missed two of our marks. Taking a top under the free atom's energy plus 0.3 eV as passable, it gave 4 of 5 reported outcomes (3 of them inferred with DFT's help), but not the only one that was blocked, Au at bilayer silica. For K on graphene it gave a binding 46% (0.46 eV) stronger, and a height just over 7% lower, than those on graphite, against marks of 25% and 7%. It met our marks on 6 bond lengths in graphene's holes (1.2% off on average; 4 are EXAFS fits of N-doped carbon powders) and on adatoms' sites and magnetism (5 of 6 right, but not Co's site).", "known_errors": "The search can miss a lower path or minimum. A second one, with other random starts and twice the effort, moved 5 of 58 random cases' barriers by over 0.1 eV: one down by 0.4 eV (53%), and four up by 8 to 14%. Another learned potential led DFT to a barrier over 0.1 eV lower in 2 of 27 (by 4 to 5%), and to such a deeper minimum in 1 of 28 (by 7% of its binding). Cells about twice as large moved 10 barriers by 0.05 eV on average (1.5% of their mean, but 45% of the smallest), and their binding energies by up to 7%, though the cases that depend most on the k-mesh weren't among them. In 4 cases VASP, on the same structures, differed by up to 0.02 eV in the barrier (at most 8%) and up to 0.13 eV in the binding energy (29% of that one).", "definitions": "A minimum counts if the guest has pulled none of the sheet's atoms from its place and lies within 3.2 Å of the defect's axis, or else only where no other was found. A landing is the lowest such one that an atom dropped from that side relaxed into, which can lie within the sheet, or at which the proposed paths stopped at over 2.1 Å from the middle on that side, if the way from there has the same top. A barrier is the path's top over that landing, so it leaves out the energy to get away again afterwards. The binding energy is the free atom's and the empty sheet's, less that of the deepest minimum that counts, which needn't lie on the path. A height is over the sheet's middle plane, as that lies about the atom. The solid metal is fcc Au.", "empty_sheet": {"cell": "Mo26S54Re1", "unstrained_lattice_constant_A": 3.172, "faces_are_alike": true, "widest_straight_channel_radius_to_the_nuclei_A": 1.83, "cell_moment_muB": {"r²SCAN+rVV10": 1.0, "HSE06+rVV10": 1.0, "rev-vdW-DF2": 1.0, "RPBE": 1.0}, "about_the_moments": "On the finer k-mesh r²SCAN+rVV10 gives the cell 0.78 μB, so these moments, and the splitting of any levels, come partly from the coarser one.", "highest_filled_and_lowest_empty_level_from_the_upper_vacuum_eV": {"r²SCAN+rVV10": [-4.59, -4.41], "HSE06+rVV10": [-4.72, -4.29]}, "about": "This is the lowest form that was found from starts near the plain cut. One whose atoms have hopped to other sites could be lower.", "largest_move_as_the_opening_relaxed_A": 0.03}, "free_atom_moment_muB": {"r²SCAN+rVV10": 1.0, "HSE06+rVV10": 1.0, "rev-vdW-DF2": 1.0, "RPBE": 1.0}, "energies": {"barrier_from_above_eV": {"r²SCAN+rVV10": 5.34, "HSE06+rVV10": 4.72, "rev-vdW-DF2": 5.57, "RPBE": 6.2}, "binding_energy_eV": {"r²SCAN+rVV10": 1.44, "HSE06+rVV10": 1.1, "rev-vdW-DF2": 1.51, "RPBE": 0.88}, "top_over_the_free_atom_eV": {"r²SCAN+rVV10": 3.9, "HSE06+rVV10": 3.62, "rev-vdW-DF2": 4.06, "RPBE": 5.33}, "deepest_minimum_over_the_solid_metal_eV": {"r²SCAN+rVV10": 2.37}, "top_over_the_solid_metal_eV": {"r²SCAN+rVV10": 7.71}, "deepest_minimum_over_an_adatom_on_the_perfect_sheet_eV": {"r²SCAN+rVV10": -0.4, "HSE06+rVV10": -0.3, "rev-vdW-DF2": -0.61, "RPBE": -0.55}, "top_over_an_adatom_on_the_perfect_sheet_eV": {"r²SCAN+rVV10": 4.94, "HSE06+rVV10": 4.42, "rev-vdW-DF2": 4.96, "RPBE": 5.66}}, "agreement": {"barrier_from_above": "The 4 functionals span 1.48 eV (28% of r²SCAN+rVV10's value), and agree on the sign.", "binding_energy": "The 4 functionals span 0.63 eV (44% of r²SCAN+rVV10's value), and agree on the sign.", "top_over_the_free_atom": "The 4 functionals span 1.71 eV (44% of r²SCAN+rVV10's value), and agree on the sign."}, "rates": {"about": "log₁₀ of the passages a second of an atom at the upper landing, by Arrhenius's law with an assumed, and not calculated, attempt frequency of 10¹³ per second. It leaves out getting away on the far side, and the atom's leaving by easier ways.", "at_100_C": {"r²SCAN+rVV10": -59.1, "HSE06+rVV10": -50.7, "rev-vdW-DF2": -62.2, "RPBE": -70.7, "spread_in_decades": 20.0}, "at_400_C": {"r²SCAN+rVV10": -27.0, "HSE06+rVV10": -22.3, "rev-vdW-DF2": -28.7, "RPBE": -33.4, "spread_in_decades": 11.1}}, "landing_from_above": {"height_A": 3.57, "nearest_neighbours_A": {"S": [2.61, 2.62]}, "guest_hirshfeld_moment_muB": 0.0, "guest_bader_charge_e": -0.12, "largest_move_of_a_sheet_atom_A": 0.07, "cell_moment_muB": {"r²SCAN+rVV10": 0.0, "HSE06+rVV10": 0.0, "rev-vdW-DF2": 0.0, "RPBE": 0.0}, "highest_filled_and_lowest_empty_level_from_the_upper_vacuum_eV": {"r²SCAN+rVV10": [-5.05, -4.58], "HSE06+rVV10": [-5.06, -4.43]}}, "top_of_the_path": {"height_A": 0.0, "nearest_neighbours_A": {"S": [2.36, 2.36], "Re": [2.47], "Mo": [2.63, 2.83, 2.98]}, "guest_hirshfeld_moment_muB": 0.0, "guest_bader_charge_e": -0.15, "sheet_bonds_opened": ["Mo–Re from 3.18 to 5.01 Å", "Mo–Re from 3.18 to 4.85 Å", "Re–S from 2.38 to 4.39 Å", "Re–S from 2.38 to 4.39 Å"], "sheet_bonds_made": ["Re–S from 3.99 to 2.44 Å", "Re–S from 3.99 to 2.44 Å"], "largest_move_of_a_sheet_atom_A": 1.65, "cell_moment_muB": {"r²SCAN+rVV10": 0.0, "HSE06+rVV10": 0.0, "rev-vdW-DF2": 0.0, "RPBE": 0.0}, "highest_filled_and_lowest_empty_level_from_the_upper_vacuum_eV": {"r²SCAN+rVV10": [-5.38, -4.87], "HSE06+rVV10": [-5.64, -4.73]}, "energy_of_bending_the_sheet_alone_eV": 7.11}, "path": {"about": "From above to below, in r²SCAN+rVV10, without the finer mesh. Energies count from the landing from above, and the images' include the smearing's entropy.", "steps": [{"minimum_eV": 0.0, "height_A": 3.57, "nearest_neighbours_A": {"S": [2.61, 2.62]}}, {"hop": "climbed", "top_eV": 5.31, "images_height_A": [3.57, 3.26, 2.05, 1.25, 0.0, -1.29, -2.05, -3.22, -3.57], "images_eV": [0.0, 0.87, 1.76, 4.8, 5.31, 4.79, 1.82, 0.92, 0.0], "images_cell_moment_muB": [0, 0, 0, 0, 0, 0, 0, 0, 0]}, {"minimum_eV": 0.0, "height_A": -3.57, "nearest_neighbours_A": {"S": [2.61, 2.62]}}], "crosses_this_far_from_the_axis_A": 0.9, "higher_paths_tops_eV": [6.12]}, "structures": {"about": "Cartesian positions in Å, from r²SCAN+rVV10, of the guest and of 24 of the sheet's atoms about its way.", "cell": [[14.276, 8.242, 0.0], [-14.276, 8.242, 0.0], [0.0, 0.0, 17.0]], "empty": ["Mo 3.18 0.01 0.00", "S -3.18 1.84 1.56", "S -3.18 1.84 -1.56", "Re 0.00 0.00 0.00", "S 1.57 -0.91 1.54", "S 1.57 -0.91 -1.54", "Mo -1.60 2.75 0.00", "S 0.00 1.81 1.54", "S 0.00 1.81 -1.54", "Mo 1.60 2.75 0.00", "S 3.18 1.84 1.56", "S 3.18 1.84 -1.56", "Mo -1.58 -2.76 0.00", "S 0.00 -3.67 1.56", "S 0.00 -3.67 -1.56", "Mo 1.58 -2.76 0.00", "S 3.17 -3.66 1.56", "S -3.17 -3.66 1.56", "S -3.17 -3.66 -1.56", "S -4.76 -0.91 1.56", "S -4.76 -0.91 -1.56", "Mo -3.18 0.01 0.00", "S -1.57 -0.91 1.54", "S -1.57 -0.91 -1.54"], "landing_from_above": ["Au -0.01 -1.56 3.60", "Mo 3.17 0.01 -0.03", "S -3.19 1.83 1.56", "S -3.18 1.84 -1.57", "Re 0.00 -0.03 0.04", "S 1.56 -0.92 1.60", "S 1.55 -0.91 -1.54", "Mo -1.60 2.73 0.00", "S 0.00 1.81 1.57", "S 0.00 1.79 -1.52", "Mo 1.60 2.73 0.00", "S 3.19 1.83 1.56", "S 3.18 1.84 -1.57", "Mo -1.57 -2.74 0.03", "S 0.00 -3.67 1.59", "S 0.00 -3.65 -1.54", "Mo 1.57 -2.74 0.03", "S 3.17 -3.66 1.57", "S -3.17 -3.66 1.57", "S -3.16 -3.65 -1.55", "S -4.75 -0.90 1.55", "S -4.75 -0.91 -1.57", "Mo -3.17 0.01 -0.03", "S -1.56 -0.92 1.61", "S -1.55 -0.91 -1.54"], "top_of_the_path": ["Au -0.56 -0.65 0.00", "Mo 3.60 -0.25 0.00", "S -3.13 1.74 1.54", "S -3.13 1.74 -1.54", "Re 1.41 0.85 0.00", "S 1.86 -0.91 1.57", "S 1.86 -0.91 -1.57", "Mo -1.57 2.76 0.00", "S 0.12 2.10 1.57", "S 0.12 2.10 -1.57", "Mo 1.58 3.28 0.00", "S 3.08 1.80 1.50", "S 3.08 1.80 -1.50", "Mo -1.88 -2.93 0.00", "S -0.09 -3.63 1.53", "S -0.09 -3.63 -1.53", "Mo 1.59 -2.72 0.00", "S 3.19 -3.65 1.55", "S -3.39 -3.83 1.59", "S -3.39 -3.83 -1.59", "S -4.93 -1.00 1.56", "S -4.93 -1.00 -1.56", "Mo -3.34 -0.14 0.00", "S -2.06 -1.22 1.73", "S -2.05 -1.22 -1.73"]}, "run_times": ["relaxation with r²SCAN+rVV10 in our DFT code (3 atoms): 6 s on 8 vCPUs (AMD EPYC).", "starting structures, relaxed by the learned potential PET-MAD-S 1.6 (81 atoms): 41 s on 4 vCPUs (AMD EPYC).", "r²SCAN+rVV10 relaxations in our DFT code, with searches for lower electronic states, 12 runs (81 to 82 atoms): 72 to 537 s each on 16 vCPUs (AMD EPYC).", "a search for resting places and paths, by the learned potential PET-MAD-S 1.6 (82 atoms): 1,226 s on 8 vCPUs (AMD EPYC).", "r²SCAN+rVV10 climbing elastic band in our DFT code, with a search for lower electronic states at its top, 2 runs (82 atoms): 975 to 3,134 s each on 16 vCPUs (AMD EPYC).", "single points in our DFT code, with searches for lower electronic states, by r²SCAN+rVV10, rev-vdW-DF2, RPBE, 4 runs (1 to 82 atoms): 32 to 968 s each on 16 vCPUs (AMD EPYC).", "HSE06+rVV10 single point in our DFT code, started from r²SCAN+rVV10's, with searches for lower electronic states, 4 runs (1 to 82 atoms): 14 to 48 s each on one H200.", "single points in our DFT code, with searches for lower electronic states, by r²SCAN+rVV10 (81 atoms): 308 s on 16 vCPUs (AMD EPYC).", "r²SCAN+rVV10 relaxation of the solid metal in our DFT code (1 atoms): 7 s on 8 vCPUs (AMD EPYC)."]}